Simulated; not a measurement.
{"formula": "AgBiSCl2", "space_group": "Cmcm", "property": "point defect", "of": {"defect": "Bi on Ag's site"}, "method": {"name": "r²SCAN supercell at one k-point, searched from several starting structures in PBEsol, corrected for its size, and set against HSE06's band edges", "program": "VASP 6.6.1, with our DFT code for the band edges and the permittivity, and pydefect 0.10.1 for the correction"}, "notes": ["Charges from +4 to +2 were calculated, in a supercell of 50 atoms whose images lie 11.3 Å apart. There, at one mean-value k-point, away from Γ, VASP relaxed nine defect structures with PBEsol, and then, with r²SCAN, the best at each charge that the defect held. A relaxation stops, often at its first step in the second functional, once it is predicted to gain under 4 meV more in the first or 8 meV in the second, and that gain is counted. One that runs out of steps may have up to 50 meV left. The size correction (after Kumagai and Oba) uses a static permittivity taken as 14 to 166 by axis. In our DFT code's perturbation theory with r²SCAN a polar vibration is too near zero in frequency to fix the permittivity, and that vibration is taken as real and very soft.", "Only the nearest neighbours are listed, so longer bonds may be left out.", "The remaining notes are on the crystal's structure and ground state.", "r²SCAN puts Cu's and Ag's filled d levels too high, so such a compound's gap is typically 1 to 2 eV too narrow, and can close.", "With spin–orbit coupling a gap in r²SCAN is usually too narrow, so it needn't be nearer the real one than the gap without."], "caution": "Some of these results are doubtful; see the notes after them.", "structure": {"cell": {"a": 4.022, "b": 13.846, "c": 8.741}, "sites": [["Ag", "4a", 0, 0, 0], ["Bi", "4c", 0, 0.2911, 0.25], ["S", "4c", 0, 0.9186, 0.25], ["Cl", "8f", 0, 0.3427, 0.5614]], "relaxed_in": "r²SCAN", "starting_structure": "a measured one from the Crystallography Open Database"}, "values": {"host_band_gap_eV": 1.96, "stable_charges": [2, 1, 0], "further_charges_may_be_stable": true, "transition_levels": [{"charges": "+2/+1", "above_valence_band_eV": 1.69, "below_conduction_band_eV": 0.28, "kind": "electron localised at the defect"}, {"charges": "+1/0", "above_valence_band_eV": null, "below_conduction_band_eV": null}], "formation_energy_with_fermi_level_at_valence_band_top_eV": {"+2": -1.74, "+1": -0.06, "0": null}, "formation_energy_with_fermi_level_in_mid_gap_eV": 0.22, "growth_for_these_energies": {"favours_the_defect": "most", "chemical_potentials_from_elements_at_0_K_eV": {"Bi": -0.23, "Ag": 0.0}, "in_equilibrium_with": ["elemental Ag", "solid BiCl₃ from our own calculations", "solid BiSCl from the Materials Project"]}, "opposite_growth": {"chemical_potentials_from_elements_at_0_K_eV": {"Bi": -1.18, "Ag": -0.15}, "in_equilibrium_with": ["Cl₂ gas at 1000 K and 1 bar", "solid Ag₂S from the Materials Project"], "adds_to_formation_energy_eV": 0.8}, "unpaired_electrons": {"+2": 0, "+1": 1}, "capture_of_a_carrier": {"charge_before": 1, "captures": "hole", "zero_phonon_line_eV": 1.69, "relaxation_energy_eV": 0.99, "mean_phonon_energy_meV": 16, "huang_rhys_factor": 62.5, "classical_barrier_to_nonradiative_capture_eV": 0.12, "emission_peak_if_radiative_eV": 0.7, "emission_width_at_300_K_eV": 0.54}}, "ground_state": {"method": "r²SCAN", "program": "our DFT code", "energy_above_hull_meV_per_atom": 0, "magnetic_order": "none"}, "notes_on_the_results": {"notes": ["Aligned by the mean electrostatic potential, HSE06's valence-band top lies 0.55 eV below r²SCAN's, and its conduction-band bottom 0.13 eV above r²SCAN's, whose gap is 1.28 eV with the supercell's settings. These values leave out spin–orbit coupling, which narrows the ground state's gap by 0.39 eV. Unless it is said below, a deep level stays put while those edges move, so its depth changes by that edge's shift.", "At the level (+2/+1) the electron is localised on a single Bi (one with 4 Cl and 2 S neighbours). Its energy is taken from the orbital that it fills, in the distorted cell with that orbital empty, since r²SCAN would spread it out, and moves with the conduction-band bottom from r²SCAN to HSE06. The level (+1/0) isn't given: a further electron may well be held like the one before it, but this method can't show how deeply. It isn't known whether the defect can turn negative.", "At a charge of +2, it has 2 S at 2.71 Å and 4 Cl at 2.75 Å, where Ag had 2 S at 2.46 Å. At a charge of +1 the defect has the localised electron. 62% of its orbital is on one Bi, with 14% in all on two Cl nearby. The Bi's 2 bonds to S, of 2.71 Å, lengthen by 0.03 Å, and its 4 bonds to Cl, of 2.75 Å, lengthen by between 0.03 and 0.44 Å.", "At a charge of +1 the defect can capture a hole from the valence-band top, which frees 1.69 eV. The atoms then move, by 6.4 amu^½ Å in mass-weighted distance, and give 0.99 eV to phonons, so the emission peaks at 0.70 eV. Of that relaxation, 0.25 eV is the correction for the cell's size, mostly for the ions' polarisation beyond it. The motion and its forces are only those within the cell. By the forces that set off that motion, the phonons' mean energy is 16 meV, and so the Huang–Rhys factor is 63. That makes the band 0.29 eV wide at half its height in the cold, and 0.54 eV at 300 K. The two states' parabolas cross 0.12 eV up, which is the classical barrier to capture without light. Any error in HSE06's gap passes into these energies. Stiff modes rule the phonons' mean energy, so the Huang–Rhys factor is a lower bound. The hole is taken from its band's edge, though by this method it first traps itself in this crystal, by perhaps 0.19 eV, which would lower the zero-phonon line by as much. In our tests in GaN, this method's emission peaks were 0.15 to 0.9 eV too low.", "These numbers aren't settled, and are only for information. With the Fermi level at the valence-band top, the formation energy came out at 1.90 eV or less at a charge of 0. A bound isn't a run's energy, but that of the next charge with a weakly bound carrier added.", "Cl₂ is taken as no richer than at 1000 K and 1 bar, and all else is at 0 K. With the Fermi level less than 0.87 eV above the valence-band top its energy is below zero, so it would form until it had pushed the Fermi level back."], "on_the_method": {"known_error": "This sort of defect wasn't checked systematically, but donors' levels deeper than 0.1 eV were 0.4 eV from measured ones on average, and anion vacancies' 0.6 eV; formation energies were 0.5 eV off for Schottky and Frenkel pairs, nearly all in halides, and a like calculation of neutral oxygen vacancies was 0.8 eV off."}}, "run_times": {"this_property": ["Our DFT code, r²SCAN single point, 2 runs (10 atoms): 8 s (40 k-points) and 18 s (162 k-points) on 4 vCPUs (AMD EPYC).", "Our DFT code, HSE06 single point with band energies (10 atoms, 81 k-points, bands at 2 k-points): 68 s on 16 vCPUs (AMD EPYC).", "Our DFT code, r²SCAN single point with band energies (10 atoms, 96 k-points, bands at 4 k-points): 12 s on 4 vCPUs (Intel Xeon).", "Our DFT code, r²SCAN DFPT Γ-point phonons, permittivity and Born charges with their ground state (10 atoms, 120 k-points, further k-points of its own for the field's response): 61 s on 16 vCPUs (AMD EPYC).", "Our DFT code, r²SCAN DFPT Γ-point phonons with their ground state (10 atoms, 400 k-points): 73 s on 16 vCPUs (AMD EPYC).", "pydefect, finite-size charge corrections, 17 runs: 2 to 6 s each on 4 vCPUs, summing to 55 s.", "Its runs, timed or not, include those on the perfect crystal, and any on an element, but not those behind its hull of competing phases."]}}